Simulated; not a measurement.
{"formula": "CoRh3Pt12", "space_group": "P4/mmm", "property": "relaxed structure and formation energy", "method": {"name": "r²SCAN", "program": "dft", "known_error": "On magnetic metals in our tests, it missed measured formation enthalpies by 0.08 eV per atom and volumes by 2% on average. Its competing phases and elements may have used any of our builds. Put on one zero, their energies agreed within 0.13 meV per atom in nine of ten, but about one magnetic run in fifty ended in another state."}, "notes": ["A learned potential took the relaxation's first steps, and DFT finished it. No distortion of lower symmetry was looked for, except any that an order of spins or orbitals brings, so the crystal may be unstable against one.", "The values with spin–orbit coupling rest on a further run, with no atom moved and the spins started along c. All the others leave it out.", "The hull is built from a list of measured and predicted phases of these elements, in the same method. Most of those were relaxed by a learned potential and then loosely by DFT, which in a few left the potential's cell as it was.", "In our tests the cohesive energies of 22 transition metals missed by 0.4 eV per atom on average, and a compound carries its elements' errors in proportion.", "The states at the Fermi level are averaged over about 0.1 eV.", "A label such as Rh1 counts that element's sites, in the structure's order.", "The formation energy is relative to ferromagnetic fcc Co (lower in r²SCAN than its usual form), fcc Rh and fcc Pt.", "Our list of phases has no other structure of this formula, so none was compared.", "r²SCAN puts the magnetic metals Cr, Fe and Co too low in energy beside many of their compounds, so one that has been made can seem unstable, most of all where that element is among its competing phases. In our tests, the formation energies of CoSb, Co₂P, Zr₂Co, HfCo₂, FeGe, FeSi and Cr₃Si lay about 0.1 to 0.2 eV per atom above measured ones, but those of Pt's alloys with Cr or Fe (CrPt₃, FePt, FePt₃ and Fe₃Pt) lay about as far below.", "The magnetic orders were compared without spin–orbit coupling, which is strong on Rh, and can change which is lowest.", "r²SCAN can give a metal moments that are too large, or that the real one lacks, and can choose the wrong order."], "structure": {"cell": {"a": 3.898, "c": 15.627}, "sites": [["Co", "1a", 0, 0, 0], ["Rh", "1b", 0, 0, 0.5], ["Rh", "2g", 0, 0, 0.2504], ["Pt", "1c", 0.5, 0.5, 0], ["Pt", "1d", 0.5, 0.5, 0.5], ["Pt", "2h", 0.5, 0.5, 0.2477], ["Pt", "4i", 0, 0.5, 0.122], ["Pt", "4i", 0, 0.5, 0.3744]], "relaxed_in": "r²SCAN", "before_relaxation": {"source": "a calculated one from the Alexandria database", "space_group": "P4/mmm", "cell": {"a": 3.925, "c": 15.789}, "sites": [["Co", "1a", 0, 0, 0], ["Rh", "1b", 0, 0, 0.5], ["Rh", "2g", 0, 0, 0.2496], ["Pt", "1c", 0.5, 0.5, 0], ["Pt", "1d", 0.5, 0.5, 0.5], ["Pt", "2h", 0.5, 0.5, 0.2469], ["Pt", "4i", 0, 0.5, 0.1211], ["Pt", "4i", 0, 0.5, 0.3742]]}}, "values": {"formation_energy_eV_per_atom": -0.045, "energy_above_hull_meV_per_atom": 12, "cohesive_energy_eV_per_atom": 5.62, "band_gap_eV": 0.0, "states_at_fermi_level_per_eV_per_atom": 1.24, "unenhanced_sommerfeld_coefficient_mJ_per_K2_per_mol_of_atoms": 2.91, "density_g_per_cm3": 18.95, "volume_Å3_per_atom": 14.84, "magnetic_order": "ferromagnetic", "kind_of_order_is_decided_in_this_method": true, "net_moment_μB_per_formula_unit": 8.76, "formation_energy_with_spin_orbit_eV_per_atom": -0.045, "band_gap_with_spin_orbit_eV": 0.0, "states_at_fermi_level_with_spin_orbit_per_eV_per_atom": 1.21, "dimensions_of_bonding": 3, "is_polar": false, "nearest_neighbours_Å": {"Co–Pt": 2.73, "Pt–Pt": 2.73, "Rh–Pt": 2.75}, "neighbours": {"Co": "12 Pt (8 at 2.73 and 4 at 2.76 Å) [cuboctahedron]", "Rh1 and Rh2": "12 Pt at 2.75 to 2.80 Å [cuboctahedron]", "Pt1": "8 Pt at 2.73 Å and 4 Co at 2.76 Å [cuboctahedron]", "Pt2, Pt3 and Pt5": "4 Rh at 2.75 to 2.77 Å and 8 Pt at 2.76 to 2.78 Å [cuboctahedron]", "Pt4": "2 Co at 2.73 Å, 8 Pt (2 at 2.73, 4 at 2.76 and 2 at 2.77 Å) and 2 Rh at 2.80 Å [cuboctahedron]"}, "shortest_distances_of_other_pairs_Å": {"Co–Co": 3.9, "Rh–Rh": 3.9, "Co–Rh": 3.91}, "lowest_mixture_of_other_formulas": [{"formula": "CoPt8", "space_group": "I4/mmm", "share_of_atoms": 0.562, "formation_energy_eV_per_atom": -0.078, "structure_is_from": "OQMD"}, {"formula": "RhPt", "space_group": "I4_1/amd", "share_of_atoms": 0.25, "formation_energy_eV_per_atom": -0.029, "structure_is_from": "Alexandria"}, {"formula": "RhPt2", "space_group": "Immm", "share_of_atoms": 0.188, "formation_energy_eV_per_atom": -0.028, "structure_is_from": "Alexandria"}], "energy_above_that_mixture_meV_per_atom": 12}, "run_times": {"relaxation_and_ground_state": ["The learned potential PET-OMat, first guess at the structure, which DFT may not use (16 atoms): 8 s on 4 vCPUs (Intel Xeon).", "r²SCAN single point, 4 runs (16 atoms): from 12 s (243 k-points, light settings) to 90 s (200 k-points, spin-polarised, light settings) on 4 vCPUs, summing to 2.6 min.", "r²SCAN single point, 12 runs (spin-polarised): from 11 s (16 atoms, 243 k-points, light settings) to 1.7 min (32 atoms, 576 k-points) on 16 vCPUs, summing to 8.7 min.", "r²SCAN relaxation, 2 runs (spin-polarised, 4 steps): 20 s (16 atoms, 196 k-points) and 41 s (32 atoms, 98 k-points) on 16 vCPUs (AMD EPYC).", "r²SCAN relaxation (32 atoms, 98 k-points, spin-polarised, 4 steps): 26 min on 16 vCPUs (AMD EPYC).", "r²SCAN single point, 2 runs (32 atoms, 324 k-points, spin-polarised): 22 to 27 min each on 32 vCPUs (Intel Xeon).", "r²SCAN single point with band energies (16 atoms, 1,152 k-points, bands at 111 k-points, spin-polarised): 45 s on 16 vCPUs (AMD EPYC).", "r²SCAN single point with density of states (16 atoms, 98 k-points, 784-point k-mesh for the density of states, spin-polarised): 22 s on 16 vCPUs (AMD EPYC).", "r²SCAN+SOC single point with density of states (16 atoms, 98 k-points, 784-point k-mesh for the density of states): 60 s on 16 vCPUs (AMD EPYC).", "Together these used 36 vCPU-hours."]}}